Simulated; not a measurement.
{"formula": "LiZnN", "space_group": "F-43m", "property": "relaxed structure and ground state", "method": {"name": "r²SCAN+rVV10", "program": "dft", "in_general": "The crystal is relaxed with density functional theory in a plane-wave PAW code, using r²SCAN+rVV10, with spin. That is r²SCAN, a meta-GGA functional, with the nonlocal rVV10 term for dispersion forces. DFT starts from a learned potential's guess (PET-MAD or PET-OMat) where that lies near the starting structure, and from the starting structure too where the guess goes far. A few collinear magnetic orders are tried wherever a moment survives, and the relaxation keeps the starting symmetry unless such an order lowers it. All this is at 0 K, for perfectly ordered crystals, without zero-point energy, spin–orbit coupling or a Hubbard U."}, "structure": {"cell": {"a": 4.85}, "sites": [["Li", "4a", 0, 0, 0], ["Zn", "4b", 0.5, 0.5, 0.5], ["N", "4c", 0.25, 0.25, 0.25]], "relaxed_in": "r²SCAN+rVV10", "starting_structure": "a measured one from the Crystallography Open Database", "before_relaxation": {"space_group": "F-43m", "cell": {"a": 4.877}, "sites": [["Li", "4a", 0, 0, 0], ["Zn", "4b", 0.5, 0.5, 0.5], ["N", "4c", 0.25, 0.25, 0.25]]}}, "values": {"volume_Å3_per_atom": 9.51, "density_g_per_cm3": 5.03, "formation_energy_eV_per_atom": -0.42, "cohesive_energy_eV_per_atom": 3.12, "band_gap_eV": 1.06, "least_direct_gap_eV": 1.06, "magnetic_order": "none"}, "measured": ["Measured at an unlisted temperature: a = 4.877 Å (Juza and Hund, Naturwissenschaften 33, 121, 1946; COD 1528616). Cells that old were often given in kX units, and so may be 0.2% too short. The relaxed volume is 1.6% smaller."], "notes_on_the_results": {"notes": ["Relaxed LiZnN: space group F-43m, 3 atoms in the primitive cell, 9.51 Å³ per atom, 5.03 g/cm³", "Neighbours: Li has 4 N at 2.10 Å and 6 Zn at 2.43 Å [LiN₄ tetrahedron]. Zn has 4 N at 2.10 Å and 6 Li at 2.43 Å [ZnN₄ tetrahedron]. N has 4 Zn at 2.10 Å and 4 Li at 2.10 Å [NZn₄Li₄ cube]. The shortest Li–Li distance is 3.43 Å and Zn–Zn 3.43 Å.", "Formation energy: −0.420 eV per atom, from bcc Li (space group Im-3m), hcp Zn (space group P6_3/mmc) and N₂ molecules.", "Magnetism: no moments survive from a start with parallel spins.", "Band gap (r²SCAN+rVV10): 1.06 eV, direct, at Γ."]}, "run_times": {"this_calculation": ["r²SCAN+rVV10 single point, 2 runs (3 atoms): 3 s (7×7×7 k-mesh, spin-polarised) and 3 s (11×11×11 k-mesh) on 4 vCPUs (AMD EPYC).", "r²SCAN+rVV10 relaxation (3 atoms, 9×9×9 k-mesh, 4 steps): 4 s on 4 vCPUs (AMD EPYC).", "r²SCAN+rVV10 single point with band energies, 2 runs (3 atoms, 7×7×7 k-mesh): 3 s (bands at 72 k-points) and 6 s (bands at 2 k-points) on 4 vCPUs.", "Together these used 76 vCPU-seconds."]}}